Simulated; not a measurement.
{"formula": "Mg8Ir2Ag", "space_group": "C2/m", "property": "electric field gradients and quadrupole couplings", "method": {"name": "r²SCAN", "program": "dft", "known_error": "These runs use's own PAW data, which differ from the ground state's."}, "notes": ["The gradients are for atoms at rest. Vzz is the tensor's principal value of largest size. A coupling is the size of eQVzz/h, for the isotope's tabulated quadrupole moment Q (Stone, IAEA, INDC(NDS)-0833, 2021). A site's number counts its element's sites in the structure's order.", "Spin–orbit coupling is left out, which can move the gradients at and beside Ir. In our tests it moved some heavy elements' by next to nothing, and Bi's in Bi₂Se₃ by over half."], "caution": "Some of these results are doubtful; see the notes after them.", "values": {"sites": {"Mg1": {"Vzz_1e21_V_per_m2": -1.27, "asymmetry": 0.98, "isotope": "25Mg", "quadrupole_coupling_size_MHz": 6.09, "highest_NQR_line_MHz": 1.62}, "Mg2": {"Vzz_1e21_V_per_m2": -1.22, "asymmetry": 0.85, "isotope": "25Mg", "quadrupole_coupling_size_MHz": 5.87, "highest_NQR_line_MHz": 1.59}, "Mg3": {"Vzz_1e21_V_per_m2": -0.72, "asymmetry": 0.22, "isotope": "25Mg", "quadrupole_coupling_size_MHz": 3.44, "highest_NQR_line_MHz": 1.02}, "Mg4": {"Vzz_1e21_V_per_m2": -1.85, "asymmetry": 0.42, "isotope": "25Mg", "quadrupole_coupling_size_MHz": 8.88, "highest_NQR_line_MHz": 2.58}, "Ir": {"Vzz_1e21_V_per_m2": -4.87, "asymmetry": 0.11, "Vzz_axis": "at 59° to its shortest bond (to Mg)", "isotope": "191Ir", "quadrupole_coupling_size_MHz": 96.1, "highest_NQR_line_MHz": 48.1}, "Ag": {"Vzz_1e21_V_per_m2": -4.75, "asymmetry": 0.9}}}, "structure": {"cell": {"a": 14.552, "b": 4.402, "c": 6.75, "beta": 111.74}, "sites": [["Mg", "4i", 0.1203, 0, 0.4571], ["Mg", "4i", 0.1779, 0, 0.9182], ["Mg", "4i", 0.3333, 0, 0.7635], ["Mg", "4i", 0.4629, 0, 0.2647], ["Ir", "4i", 0.2924, 0, 0.3351], ["Ag", "2a", 0, 0, 0]], "relaxed_in": "r²SCAN", "starting_structure": "a calculated one from the Alexandria database"}, "ground_state": {"method": "r²SCAN", "program": "dft", "energy_above_hull_meV_per_atom": 44, "magnetic_order": "none"}, "notes_on_the_results": {"notes": ["At Ir, a coarser mesh of k-points changes the gradient by 6%.", "By Löwdin's projections in the DFT code, Ir's d orbitals hold 8.83 electrons, and dxy + dx²−y² − (dxz + dyz)/2 − dz² is −0.02, with z along the axis of Vzz. These counts move charge from anions to cations, so they compare only between sites with like neighbours, and to about 0.03 electron. A positive imbalance makes Vzz more positive, but uneven p orbitals, which aren't counted, often outweigh it.", "The gradient at Ir is less sure than the known error says.", "At Mg1, Mg2, Mg3, Mg4 and Ag, a coarser mesh of k-points may change the gradient by up to a quarter, or by 0.04 × 10²¹ V/m² where it is small.", "Where the asymmetry is near 1, Vzz's sign and axis say little."]}, "run_times": {"this_property": ["r²SCAN single point with electric field gradients (11 atoms, 960 k-points): 4.1 min on 4 vCPUs (Intel Xeon).", "r²SCAN single point with electric field gradients on a coarser k-mesh as a check (11 atoms, 432 k-points): 40 s on 4 vCPUs (Intel Xeon).", "r²SCAN single point (11 atoms, 432 k-points): 9 s on 16 vCPUs (AMD EPYC).", "Together these used 21 vCPU-minutes."]}}